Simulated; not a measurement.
{"step": "PH2* → PH* + H*", "face": "θ-CuAl₂(101)", "about": "Part of a network of reactions for the thermal atomic layer deposition of CuAl2 on itself. The slab was cut from the crystal at rev-vdW-DF2's lattice (a = 6.044, c = 4.870 Å), and is 6.3 Å thick, with its lowest 42% of atoms held and Al and Cu outermost. In rev-vdW-DF2 its surface energy is 20% above that of the lowest face that was tried, (001), at chemical potentials midway between those of the film's equilibria with its two neighbouring solids. In rev-vdW-DF2's tests of this slab with Cl, CO and an adatom, a finer k-mesh than the energies' moved an energy of adsorption by up to 0.03 eV (2.5%), a wider cell (where the site was the same) by 0.01 eV (1.1%), and more held layers by 0.11 eV (10.4%), where the percentages are of those energies' mean size. By rev-vdW-DF2's static energies this ending would take up more Al even at the film's Al-poor limit, so a lone fragment here binds to a face that would probably be partly covered. The film is taken to be this form of the crystal, though it may grow in another, or be amorphous.", "method": "Plane-wave PAW DFT in our DFT code. rev-vdW-DF2 made the structures and vibrations, from starts that learned potentials proposed, and r²SCAN+rVV10, optB88-vdW and RPBE are single points on those structures. optB88-vdW is close kin to rev-vdW-DF2, so their agreement shows little, and RPBE has no dispersion, so it binds large fragments too weakly. A star marks what is adsorbed. Each fragment is alone in its cell on a clean face, where a film that grows is crowded and rough. Energies are electronic, with no zero-point energy unless they say so. The slab is Al48Cu24, with its lowest 30 atoms held, in a cell of 1.41 nm² by 22.5 Å, with a dipole correction. Its k-mesh is 2×2 shifted for structures and 3×3 shifted for energies, which are extrapolated from a Gaussian smearing of 0.2 eV. Each energy had a search for lower electronic states. rev-vdW-DF2's also tested for a magnet, and the other methods have spin only where it found one. Wavenumbers are with the slab held still, so by the reduced mass the stretch of a bond to one of its atoms is too low, by up to about half where that atom is much the lighter. Reactants and products are each at their lowest found, and apart, from runs that aren't among those timed here. Atoms count as bonded within 1.22 times the sum of their covalent radii plus 0.1 Å, and hollows of different stacking aren't told apart.", "search": "The learned potential PET-MAD began 18 scans and 40 guesses with the bonds half made, and refined the lowest, which it also tried at 24 other places. Another learned potential climbed from 32 copies of the lowest tops. DFT tried 4 of the lowest paths, and a lower one may exist. Moves between sites and conformers are taken to be faster than the step. One calculator jumped between all these structures, which is the likely cause of any warning on its trajectory's energy.", "known_errors": ["Against 15 barriers of small molecules on Ru, Rh, Ir and NiAl, derived from measurements (three are those of functionals that match molecular beams, one of them RPBE), the mean absolute error was 0.41 eV (46% of the mean size) in rev-vdW-DF2, 0.50 (55%) in r²SCAN+rVV10, 0.35 (39%) in optB88-vdW and 0.16 (18%) in RPBE. On average rev-vdW-DF2 put the 7 from the gas 0.56 eV (77%) too low, the 5 splittings on the surface 0.29 eV (31%) too low and the 3 recombinations 0.28 eV (22%) too high. In rev-vdW-DF2, 29 differences between them of over 0.2 eV (0.87 on average) were 58% off, and 86% had the right sign. So rev-vdW-DF2 missed our pass mark (0.2 eV and 25%, with differences under 50% off and 85% right in sign). RPBE met it. Trends between faces are barely tested. No measured case had a halogen, a precursor or a large ligand, or was on Mo or a silicide.", "A random 162 steps were searched again on PET-MAD alone, about three times as hard and from another seed. In rev-vdW-DF2 its top was over 0.1 eV lower (about 14% of a typical barrier) in 24, and that much higher in 11. Only 10 of the lower ones were converged saddles that lead to the products, and those were at most 0.5 eV lower.", "As a test of the program alone, VASP made r²SCAN+rVV10 single points on the same structures for 1099 steps of smaller fragments without spin. Its barriers differed from our DFT code's by a mean 0.004 eV (0.6% of their mean size), and by at most 0.03."], "outcome": "The top is a saddle that was converged on DFT's forces, with a negative curvature along its mode. DFT relaxations from its two sides gave the structures before and after it. Those could stop at 0.05 eV/Å, so either may be a shelf and no true minimum.", "top_above_the_reactants_eV": {"rev-vdW-DF2": 0.72, "r²SCAN+rVV10": 0.67, "optB88-vdW": 0.77, "RPBE": 0.74, "range": "0.10 eV, 14% of their mean size (0.10 eV without RPBE)"}, "reaction_energy_eV": {"rev-vdW-DF2": -0.19, "r²SCAN+rVV10": -0.28, "optB88-vdW": -0.19, "RPBE": -0.15, "range": "0.13 eV, 64% of their mean size (0.09 eV without RPBE)", "signs": "agree"}, "rates": {"about": "By transition-state theory, at kT/h over the highest in free energy of the top and the two sides, with no tunnelling, diffusion or count of equivalent paths. Where two fragments meet, a constant is per site, and is to be multiplied by both coverages. The adsorbate's atoms vibrate harmonically on a rigid slab, with imaginary modes and those under 50 cm⁻¹ raised to that, which understates the entropy of what is loosely bound.", "°C": [200, 300, 400], "forward": {"rev-vdW-DF2_zero_point_change_to_the_top_eV": -0.11, "rev-vdW-DF2_prefactor_over_the_top_at_300_°C_per_s": "9.1e+12", "log10_rate_constant_per_s": {"rev-vdW-DF2": [6.4, 7.6, 8.4], "r²SCAN+rVV10": [6.9, 8.0, 8.8], "optB88-vdW": [5.9, 7.2, 8.1], "RPBE": [6.1, 7.4, 8.2], "range": [1.0, 0.8, 0.7], "range_without_RPBE": [1.0, 0.8, 0.7]}}, "backward": {"rev-vdW-DF2_zero_point_change_to_the_top_eV": -0.04, "rev-vdW-DF2_prefactor_over_the_top_at_300_°C_per_s": "1.7e+13", "log10_rate_constant_per_s": {"rev-vdW-DF2": [3.9, 5.6, 6.8], "r²SCAN+rVV10": [3.6, 5.3, 6.5], "optB88-vdW": [3.4, 5.2, 6.4], "RPBE": [4.1, 5.7, 6.9], "range": [0.7, 0.5, 0.5], "range_without_RPBE": [0.5, 0.4, 0.4]}}}, "in_rev-vdW-DF2": {"apart": {"PH2*": "P to 1 Al and 1 Cu", "H*": "H to 1 Al and 1 Cu", "PH*": "P to 2 Al and 1 Cu"}, "along_the_path": {"before": {"eV_against_the_top_on_the_structures_mesh": -0.29, "parting_P1–H2_Å": 1.49, "bonded": "P to 1 Al and 1 Cu"}, "top": {"eV_against_the_top_on_the_structures_mesh": 0.0, "parting_P1–H2_Å": 1.96, "bonded": "P to 1 Al and 1 Cu; H to 1 Cu"}, "after": {"eV_against_the_top_on_the_structures_mesh": -0.48, "parting_P1–H2_Å": 2.92, "bonded": "P to 2 Al and 1 Cu; H to 1 Al and 1 Cu"}}, "at_the_top": {"bonds_to_the_slab_Å": {"P1–Al(s)": [2.36], "P1–Cu(s)": [2.41], "H2–Cu(s)": [1.62]}, "own_bonds_Å": {"P1–H3": 1.44}, "bader_charge_e": -0.86, "bader_charges_e": {"P1": -0.15, "H2": -0.27, "H3": -0.44}, "work_function_eV": {"clean": 4.6, "with_it": 4.63}, "d_band_centre_of_the_bonded_atoms_when_clean_eV": -3.3, "largest_move_of_a_slab_atom_Å": 0.19, "wavenumbers_cm-1": "869i 58 177 281 442 562 648 1401 2210", "structure_Å": "P1 0.00 0.00 1.82; H2 -1.16 1.43 1.15; H3 1.15 0.87 1.87; Cu(s) -0.88 0.75 -0.30; Al(s) 0.74 -1.21 -0.07"}}, "run_times": ["a search for a fragment's poses with the learned potential PET-MAD (75 atoms): 146 s on 16 vCPUs (AMD EPYC).", "a search for a step's saddles with the learned potential PET-MAD (75 atoms): 594 s on 16 vCPUs (AMD EPYC).", "rev-vdW-DF2 search for a saddle and its ends in our DFT code, with the learned potential PET-MAD choosing the steps, 2 runs (75 atoms): 490 to 611 s each on 16 vCPUs (AMD EPYC, Intel Xeon).", "rev-vdW-DF2 relaxation of a slab in our DFT code (72 atoms): 53 s on 16 vCPUs (Intel Xeon).", "rev-vdW-DF2 single point on a slab in our DFT code, with a search for lower electronic states, 3 runs (72 to 75 atoms): 18 to 793 s each on 16 vCPUs (AMD EPYC, Intel Xeon).", "r²SCAN+rVV10 single point on a slab in our DFT code, with a search for lower electronic states, 2 runs (72 to 75 atoms): 152 to 319 s each on 16 vCPUs (Intel Xeon).", "optB88-vdW single point on a slab in our DFT code, with a search for lower electronic states, 2 runs (72 to 75 atoms): 28 to 81 s each on 16 vCPUs (AMD EPYC, Intel Xeon).", "RPBE single point on a slab in our DFT code, with a search for lower electronic states, 2 runs (72 to 75 atoms): 21 to 115 s each on 16 vCPUs (AMD EPYC, Intel Xeon).", "searches for saddles and their ends with a learned potential, and not DFT (75 atoms): 20 s on one shared H100.", "rev-vdW-DF2 force constants of an adsorbate by finite differences in our DFT code (75 atoms): 584 s on 16 vCPUs (Intel Xeon)."]}